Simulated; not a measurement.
{"formula": "ZrNb2Ir", "space_group": "F-43m", "property": "plasma frequency and Fermi velocity", "method": {"name": "r²SCAN", "program": "The DFT code and BoltzTraP2 26.3.1", "known_error": "In our tests on 28 metals, its plasma frequencies missed the measured ones by 13% in the median and were mostly too high, most of all in the magnets Fe and FeSn, at 1.7 and 2.6 times the measured."}, "notes": ["BoltzTraP2 interpolated the bands from 256 irreducible k-points. The sums over the Fermi surface are at 300 K, without spin–orbit coupling. The plasma frequency is Drude's, unscreened. All electrons are taken to have one mean free path λ, which isn't calculated. Correlations that make electrons heavier are left out."], "values": {"plasma_frequency_eV": 5.0, "rms_fermi_velocity_1e5_m_per_s": 4.95, "resistivity_times_mean_free_path_1e-16_ohm_m2": 11.3}, "structure": {"cell": {"a": 6.542}, "sites": [["Zr", "4a", 0, 0, 0], ["Nb", "4b", 0.5, 0.5, 0.5], ["Nb", "4c", 0.25, 0.25, 0.25], ["Ir", "4d", 0.75, 0.75, 0.75]], "relaxed_in": "r²SCAN", "starting_structure": "a calculated one from the Open Quantum Materials Database"}, "ground_state": {"method": "r²SCAN", "program": "dft", "energy_above_hull_meV_per_atom": 108, "magnetic_order": "none"}, "notes_on_the_results": {"notes": ["On their own k-mesh, these sums have 0.68 states per eV and atom at the Fermi level."]}, "run_times": {"this_property": ["r²SCAN single point with band energies, 5 runs (4 atoms, 9×9×9 k-mesh): from 8 s (bands at 45 k-points) to 27 s (bands at 320 k-points) on 4 vCPUs, summing to 85 s.", "BoltzTraP2, band interpolation and Boltzmann transport, 3 runs (4 atoms, 5 bands): from 9 s (45 irreducible k-points) to 14 s (256 irreducible k-points) on 4 vCPUs (AMD EPYC), summing to 32 s.", "Together these used 7.8 vCPU-minutes."]}}